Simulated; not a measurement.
{"formula": "BaAl2O4", "space_group": "Ama2", "property": "refractive index and optical absorption", "method": {"name": "r²SCAN by independent particles, moved to HSE06's gap, without excitons, local fields, phonons or spin–orbit coupling", "program": "dft", "known_error": "In our tests on 54 crystals with direct gaps over 1.2 eV, it missed the refractive index measured below the gap by 3% on average, while Abbe numbers were about a quarter too high, and absorption near the edge was often only half the measured."}, "notes": ["The remaining notes are on the crystal's structure and ground state.", "The gap in r²SCAN is typically 20 to 30% too narrow, by our tests."], "structure": {"cell": {"a": 8.808, "b": 9.124, "c": 5.172}, "sites": [["Ba", "4b", 0.25, 0.003, 0], ["Al", "8c", 0.0546, 0.3303, 0.0111], ["O", "4a", 0, 0, 0.6385], ["O", "4b", 0.25, 0.3181, 0.066], ["O", "8c", 0.0252, 0.3191, 0.6759]], "relaxed_in": "r²SCAN", "starting_structure": "a calculated one from the Open Quantum Materials Database"}, "values": {"refractive_index_at_long_wavelengths": 1.67, "electronic_permittivity": 2.77, "refractive_index_at_589_nm": 1.68, "refractive_index_at_589_nm_by_polarisation": {"along a": 1.68, "along b": 1.69, "along c": 1.68}, "birefringence_at_long_wavelengths": 0.01, "birefringence_at_589_nm": 0.011, "abbe_number": 57, "onset_of_direct_absorption_at_1_per_μm_eV": 6.53, "onset_above_band_gap_eV": 0.96, "onset_of_direct_absorption_at_10_per_μm_eV": 7.16, "direct_absorption_at_589_nm_per_μm": 0, "efficiency_of_an_ideal_solar_cell_0.5_μm_thick_by_direct_absorption_percent": 0.0}, "measured": ["Measured on BaAl2O4 (P63): refractive index 1.683 (at 589 nm)."], "ground_state": {"method": "r²SCAN", "program": "dft", "energy_above_hull_meV_per_atom": 0, "magnetic_order": "none"}, "notes_on_the_results": {"notes": ["Every transition is moved up by 1.03 eV, which makes the least direct gap 5.57 eV, as in HSE06. That is also its band gap.", "The transition across r²SCAN's least direct gap, at Γ, is weak: its Kane energy 2|p|²/m is 0.02 eV, as a mean over polarisations (0.00 along a, 0.05 along b and 0.00 along c). The first transition at that point whose mean Kane energy is 1 eV or more lies 0.95 eV higher.", "Direct absorption that is under 1 per μm, but can still matter in a thick piece, begins at the least direct gap of 5.57 eV.", "Some polarisation reaches 1 per μm at 6.50 eV, and at 6.63 eV all of them do, a spread of 0.14 eV. By axis, it is first reached at 6.50 eV along a, 6.63 eV along b and 6.56 eV along c.", "Up to 13 eV, the mean ε₂, smoothed, has a peak of 4.0 at 9.1 eV.", "The onsets share the error of HSE06's gap. In our tests on crystals other than halides to which it gave 4 to 6 eV, HSE06 missed 14 measured band gaps by 0.4 eV on average, nearly always too narrow, and 28 edges of absorption by as much, either way."]}, "run_times": {"this_property": ["HSE06 single point with band energies (14 atoms, 32 k-points, bands at 1 k-point): 14 s on 16 vCPUs (AMD EPYC).", "r²SCAN single point with independent-particle optics, 2 runs (14 atoms, 108 k-points): 22 s (1 k-point for the optics, 38 empty bands) and 5.4 min (55 empty bands) on 4 vCPUs (AMD EPYC).", "Together these used 27 vCPU-minutes."]}}